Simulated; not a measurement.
{"material": "amorphous SiO₂/largely crystalline HfO₂ with an oxide layer of 75% La and 25% Li", "family": "dipole layers between amorphous silica and largely crystalline hafnia", "design": {"dopant": "La", "codopant": "Li", "share": 25}, "added_cations_1e14_per_cm2": {"La": 5.44, "Li": 1.81}, "method": "Learned potentials made this structure. NEP89 quenched the two films, and PET-MAD relaxed them, and then, with every mass set to 25 u, melted the middle of the stack at 5000 K, held it at 3200 K for 4.5 ps, cooled it to 1400 K in 9 ps and then to 100 K, and relaxed it. r²SCAN at 500 eV (PAW, Γ point, dipole correction) then relaxed it for up to 12 steps, towards 0.12 eV/Å. Atoms tagged 0 stayed where the potentials put them, and those tagged 2 moved as one body. The undoped stacks' and crystalline oxides' values were calculated beforehand in the DFT code, with the same PAW files. A threshold shift is the vacuum step of a blank, which is the same stack with a layer of HfO₂, less this stack's.", "check_against_measurements": "This method missed its check: for six elements, differences between mean shifts were 0.32 V off, where 0.25 was allowed and predicting no change gives 0.44. That supports a large change's direction, and not its size. The other quantities are unchecked. No measured shift was compared for Li.", "limits": "There is no silicon channel, gate metal or fixed charge, and the layer was put at the interface by hand. The potentials have no explicit long-range electrostatics. PET-MAD's energies favour large dipoles more than r²SCAN's do, so it probably exaggerates differences between layers. The slab's free faces can set its gap. The melt's height is fixed by an assumed volume for each oxide, which the added thickness mostly repeats.", "note": "This is one small glass. Its step scatters from glass to glass by 0.6 to 1.2 V, depending on the layer, so only the mean of many is a prediction. A state's shares are as the DFT code divides it among the atoms, and another division would give other shares.", "zero_of_the_shifts": "The blank only adds HfO₂ to HfO₂, which should shift nothing, yet its vacuum step lies 0.26 ± 0.05 V from that of the stack with no layer, for an unknown cause. So the zero of these shifts is unsure by about that much, and those from the blank were mostly more negative than the measured ones.", "threshold_shift_of_all_cells_V": {"mean": -0.738, "standard_error": 0.068, "cells": 127, "mean_from_the_stack_with_no_layer": -0.471}, "r2SCAN": {"vacuum_step_hafnia_less_silica_eV": -0.426, "slab_gap_eV": 4.284, "highest_filled_state_shares": {"Si": 0.0, "O": 0.91, "Hf": 0.02, "La": 0.07, "Li": 0.0}, "lowest_empty_state_shares": {"Si": 0.01, "O": 0.42, "Hf": 0.56, "La": 0.01, "Li": 0.0}, "threshold_shift_V": -1.117, "largest_force_left_eV_per_angstrom": 0.056, "dopants": {"La": {"effective_coordination_number": 4.65, "oxygen_bond_angstrom": 2.375, "share_of_its_oxygens_on_Si": 0.35, "share_of_its_oxygens_on_Hf": 0.55}, "Li": {"effective_coordination_number": 3.49, "oxygen_bond_angstrom": 2.053, "share_of_its_oxygens_on_Si": 0.33, "share_of_its_oxygens_on_Hf": 0.5}}, "Si_O_Si_bridges": 44, "oxygens_on_one_Si": 8, "O_O_bonds": 0}, "structure_from_the_learned_potentials": {"cell_angstrom": [10.5, 10.5, 29.0], "elements": "Si O Si Si Si O O O O Si O O Si O O O O O Si O O Si O O Si Si O Si O Si O O O O Si O O Si O Si O O O Si Si O Si Si Si O Si O O O Si O O O O O O O O Si O O O O O Si O O Hf O Hf O O O O O O Hf O O O Hf Hf O Hf O O Hf Hf Hf O O Hf O Hf O O Hf Hf Hf O Hf O O O Hf O O Hf Hf Hf O O O O O O Hf O O Hf O O O O O O O O O O Hf O O Hf Hf O O O O La O Li La La O O O La O O O O O O Li La La", "tags": "000010011100010000011100110110011101101110000110110000111001101111001000221212122212212122222111211121122122221122122121122111222221111112111111111111111111111111", "positions_angstrom": [[8.664, 9.329, 6.269], [10.185, 8.838, 6.208], [7.684, 6.596, 6.122], [7.259, 2.282, 8.548], [8.966, 8.826, 11.199], [2.057, 10.131, 6.19], [5.978, 1.662, 7.754], [2.817, 5.826, 11.785], [4.764, 7.625, 11.984], [2.834, 2.37, 9.145], [9.453, 3.037, 5.275], [3.985, 9.291, 7.665], [4.941, 5.082, 6.295], [10.417, 0.275, 9.352], [10.035, 4.465, 7.524], [1.264, 8.725, 8.253], [8.048, 9.364, 7.789], [1.68, 3.224, 8.321], [7.469, 8.053, 8.588], [3.886, 10.238, 12.33], [3.638, 7.347, 9.635], [1.803, 9.241, 14.619], [6.226, 5.941, 5.779], [8.746, 0.332, 5.658], [5.253, 4.428, 9.243], [3.971, 6.524, 11.014], [8.416, 2.32, 7.432], [9.361, 1.064, 10.338], [4.09, 3.344, 9.386], [5.539, 1.998, 6.208], [4.389, 0.881, 5.938], [9.931, 6.757, 14.424], [10.336, 8.384, 10.472], [7.898, 1.42, 9.732], [3.386, 0.126, 6.979], [2.874, 1.57, 10.611], [0.455, 4.734, 10.009], [2.026, 5.938, 6.142], [8.938, 10.421, 11.429], [4.169, 8.776, 13.03], [6.717, 3.704, 9.18], [6.88, 1.986, 5.285], [7.811, 8.13, 5.52], [4.512, 8.522, 8.966], [0.859, 4.606, 8.438], [10.086, 2.361, 10.916], [3.375, 0.014, 10.819], [1.22, 8.806, 6.632], [10.354, 3.945, 11.359], [5.228, 5.467, 10.525], [9.922, 4.499, 5.895], [8.8, 5.603, 5.5], [1.813, 5.718, 7.743], [5.887, 7.891, 8.447], [9.532, 8.298, 14.162], [0.852, 3.895, 12.636], [5.158, 8.918, 14.251], [4.932, 5.23, 7.898], [3.539, 5.602, 5.676], [2.043, 9.642, 10.569], [0.364, 9.217, 13.823], [0.9, 5.006, 5.379], [4.601, 9.821, 9.98], [0.777, 9.401, 9.622], [7.817, 8.155, 10.193], [8.696, 8.163, 12.649], [4.967, 3.49, 5.984], [1.839, 7.519, 5.889], [8.711, 8.909, 15.363], [8.409, 1.913, 5.861], [7.998, 6.759, 7.736], [3.024, 1.074, 8.223], [6.23, 5.223, 22.199], [7.342, 3.473, 21.909], [4.512, 10.421, 19.598], [10.064, 10.471, 21.711], [6.437, 5.563, 13.97], [7.673, 1.724, 23.723], [8.468, 7.359, 18.484], [4.864, 1.721, 23.675], [10.062, 3.466, 21.707], [3.566, 10.47, 23.298], [2.552, 0.145, 14.701], [2.094, 10.47, 21.906], [7.344, 10.476, 21.909], [1.971, 8.664, 18.079], [0.979, 1.72, 22.188], [5.878, 5.218, 20.123], [0.98, 8.721, 22.191], [2.422, 8.722, 23.721], [2.421, 1.723, 23.714], [8.818, 3.471, 23.296], [0.98, 5.219, 22.189], [10.088, 3.504, 19.53], [8.839, 1.825, 19.724], [7.332, 1.618, 16.298], [6.231, 8.725, 22.197], [5.889, 6.782, 18.168], [10.089, 6.778, 19.587], [5.863, 0.22, 18.144], [4.814, 10.474, 21.715], [4.389, 6.804, 19.476], [2.044, 5.249, 17.258], [8.818, 10.473, 23.298], [7.675, 5.222, 23.725], [2.078, 1.643, 18.087], [10.116, 1.722, 23.667], [4.865, 5.222, 23.674], [2.093, 6.971, 21.907], [6.228, 1.724, 22.198], [8.713, 3.52, 17.894], [0.782, 4.537, 15.702], [3.567, 6.97, 23.299], [3.564, 3.471, 23.298], [10.006, 0.135, 19.578], [10.061, 6.97, 21.707], [4.864, 8.72, 23.671], [3.31, 10.276, 17.817], [2.421, 5.22, 23.72], [3.243, 7.095, 17.794], [6.011, 1.736, 20.107], [8.82, 6.971, 23.299], [7.674, 8.727, 23.724], [0.815, 1.711, 20.044], [4.77, 3.456, 19.64], [3.519, 1.801, 19.488], [4.813, 6.971, 21.714], [10.116, 5.219, 23.664], [4.813, 3.471, 21.716], [2.093, 3.472, 21.902], [10.116, 8.716, 23.667], [8.798, 5.165, 19.796], [0.495, 8.692, 19.876], [3.359, 8.657, 19.758], [3.503, 4.901, 18.954], [7.0, 8.759, 18.241], [0.784, 5.203, 20.124], [7.342, 6.974, 21.914], [7.334, 1.757, 18.295], [7.337, 5.247, 18.407], [5.959, 8.789, 19.992], [0.76, 0.058, 17.998], [6.125, 3.515, 18.161], [0.716, 6.741, 17.894], [7.261, 6.034, 12.151], [10.072, 1.854, 15.205], [8.842, 0.344, 15.733], [8.813, 3.693, 15.592], [4.934, 0.206, 15.947], [6.036, 8.769, 16.559], [1.109, 3.47, 18.126], [8.968, 4.635, 11.786], [5.39, 6.676, 15.684], [8.408, 10.228, 18.41], [7.655, 5.629, 16.497], [2.976, 2.233, 16.462], [3.2, 5.557, 15.625], [2.72, 8.228, 13.612], [1.697, 8.531, 16.049], [9.035, 7.104, 16.343], [1.541, 2.331, 14.553], [1.572, 5.891, 13.846]]}, "structure_after_r2SCAN": {"cell_angstrom": [10.5, 10.5, 29.0], "elements": "Si O Si Si Si O O O O Si O O Si O O O O O Si O O Si O O Si Si O Si O Si O O O O Si O O Si O Si O O O Si Si O Si Si Si O Si O O O Si O O O O O O O O Si O O O O O Si O O Hf O Hf O O O O O O Hf O O O Hf Hf O Hf O O Hf Hf Hf O O Hf O Hf O O Hf Hf Hf O Hf O O O Hf O O Hf Hf Hf O O O O O O Hf O O Hf O O O O O O O O O O Hf O O Hf Hf O O O O La O Li La La O O O La O O O O O O Li La La", "tags": "000010011100010000011100110110011101101110000110110000111001101111001000221212122212212122222111211121122122221122122121122111222221111112111111111111111111111111", "positions_angstrom": [[8.664, 9.329, 6.269], [10.185, 8.838, 6.208], [7.684, 6.596, 6.122], [7.259, 2.282, 8.548], [8.957, 8.8, 11.199], [2.057, 10.131, 6.19], [5.978, 1.662, 7.754], [2.821, 5.772, 11.706], [4.779, 7.611, 11.877], [2.832, 2.367, 9.148], [9.453, 3.037, 5.275], [3.985, 9.291, 7.665], [4.941, 5.082, 6.295], [10.376, 0.211, 9.307], [10.035, 4.465, 7.524], [1.264, 8.725, 8.253], [8.048, 9.364, 7.789], [1.68, 3.224, 8.321], [7.469, 8.053, 8.588], [3.898, 10.215, 12.307], [3.618, 7.335, 9.585], [1.79, 9.079, 14.508], [6.226, 5.941, 5.779], [8.746, 0.332, 5.658], [5.256, 4.413, 9.23], [3.968, 6.499, 10.956], [8.416, 2.32, 7.432], [9.349, 1.019, 10.301], [4.105, 3.319, 9.367], [5.539, 1.998, 6.208], [4.389, 0.881, 5.938], [9.839, 6.555, 14.27], [10.335, 8.35, 10.485], [7.878, 1.395, 9.722], [3.386, 0.126, 6.979], [2.875, 1.567, 10.608], [0.424, 4.729, 9.995], [2.026, 5.938, 6.142], [8.937, 10.397, 11.416], [4.176, 8.722, 12.948], [6.728, 3.707, 9.162], [6.88, 1.986, 5.285], [7.811, 8.13, 5.52], [4.512, 8.522, 8.966], [0.859, 4.606, 8.438], [10.123, 2.31, 10.807], [3.371, 0.01, 10.811], [1.22, 8.806, 6.632], [10.342, 3.873, 11.315], [5.235, 5.458, 10.49], [9.922, 4.499, 5.895], [8.8, 5.603, 5.5], [1.813, 5.718, 7.743], [5.887, 7.891, 8.447], [9.504, 8.123, 14.109], [0.859, 3.806, 12.565], [5.17, 8.82, 14.158], [4.932, 5.23, 7.898], [3.539, 5.602, 5.676], [2.03, 9.648, 10.564], [0.343, 9.009, 13.732], [0.9, 5.006, 5.379], [4.596, 9.826, 9.964], [0.766, 9.371, 9.628], [7.819, 8.149, 10.177], [8.637, 8.119, 12.62], [4.967, 3.49, 5.984], [1.839, 7.519, 5.889], [8.726, 8.701, 15.35], [8.409, 1.913, 5.861], [7.998, 6.759, 7.736], [3.024, 1.074, 8.223], [6.248, 4.942, 22.022], [7.36, 3.192, 21.731], [4.532, 10.134, 19.437], [10.081, 10.19, 21.534], [6.311, 5.403, 13.797], [7.69, 1.443, 23.545], [8.489, 7.071, 18.31], [4.881, 1.439, 23.497], [10.08, 3.185, 21.529], [3.584, 10.189, 23.12], [2.487, -0.001, 14.62], [2.111, 10.188, 21.728], [7.361, 10.194, 21.732], [1.995, 8.391, 17.925], [0.996, 1.439, 22.01], [5.909, 4.935, 19.944], [0.998, 8.439, 22.013], [2.439, 8.44, 23.543], [2.439, 1.442, 23.536], [8.836, 3.189, 23.118], [0.998, 4.938, 22.011], [10.108, 3.229, 19.355], [8.879, 1.55, 19.558], [7.305, 1.33, 16.144], [6.249, 8.443, 22.02], [5.913, 6.508, 18.005], [10.108, 6.504, 19.414], [5.895, -0.048, 18.007], [4.832, 10.192, 21.537], [4.423, 6.532, 19.314], [2.051, 4.972, 17.129], [8.835, 10.192, 23.12], [7.692, 4.94, 23.547], [2.112, 1.362, 17.949], [10.133, 1.44, 23.49], [4.882, 4.941, 23.496], [2.11, 6.689, 21.729], [6.245, 1.442, 22.02], [8.715, 3.245, 17.732], [0.74, 4.328, 15.577], [3.584, 6.688, 23.121], [3.582, 3.189, 23.12], [10.038, -0.147, 19.399], [10.078, 6.688, 21.53], [4.882, 8.439, 23.493], [3.327, 10.02, 17.669], [2.439, 4.939, 23.542], [3.274, 6.818, 17.626], [6.057, 1.482, 19.933], [8.838, 6.69, 23.121], [7.692, 8.446, 23.547], [0.85, 1.426, 19.864], [4.789, 3.179, 19.466], [3.552, 1.522, 19.34], [4.831, 6.69, 21.536], [10.134, 4.937, 23.486], [4.831, 3.19, 21.538], [2.111, 3.191, 21.725], [10.134, 8.435, 23.489], [8.824, 4.888, 19.624], [0.526, 8.416, 19.704], [3.375, 8.378, 19.592], [3.53, 4.629, 18.792], [7.031, 8.489, 18.068], [0.808, 4.932, 19.939], [7.36, 6.693, 21.737], [7.364, 1.487, 18.158], [7.354, 4.96, 18.244], [5.978, 8.5, 19.819], [0.781, -0.217, 17.817], [6.13, 3.236, 17.98], [0.739, 6.478, 17.724], [7.279, 5.96, 12.099], [10.085, 1.639, 15.016], [8.87, 0.145, 15.608], [8.803, 3.454, 15.404], [5.004, 0.048, 15.826], [6.024, 8.518, 16.43], [1.126, 3.188, 17.964], [8.926, 4.477, 11.755], [5.322, 6.449, 15.591], [8.426, 9.962, 18.264], [7.634, 5.355, 16.324], [3.043, 2.056, 16.372], [3.164, 5.294, 15.465], [2.729, 8.132, 13.467], [1.725, 8.264, 15.883], [9.025, 6.816, 16.232], [1.583, 2.205, 14.472], [1.557, 5.786, 13.777]]}, "run_times": ["melt and quench of 2 cells with the learned potential PET-MAD, 64 runs (162 atoms): 2,010 to 5,324 s each on 4 vCPUs (AMD EPYC, Intel Xeon).", "r²SCAN relaxation, 127 runs (162 atoms): 122 to 1,111 s each on 16 vCPUs (AMD EPYC, Intel Xeon).", "HSE06 single point, 4 runs (162 atoms): 418 to 564 s each on 16 vCPUs (AMD EPYC)."]}